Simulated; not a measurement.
{"formula": "Ba5Sr4", "space_group": "I4/mmm", "property": "surface energy and work function", "of": {"face": "(1 0 0)", "termination": "2 Ba, with Sr at 0.11 Å beneath it as cut"}, "method": {"name": "r²SCAN on a slab", "program": "dft", "known_error": "In our r²SCAN tests on four faces of Fe and Ni, work functions were 0.25 to 1.0 eV too low, and Fe's mean surface energy matched measurement; other magnets' are untested."}, "notes": ["The slab was started in the crystal's magnetic order, and no other was tried at the face.", "The surface stress is rough: in our test on one face of a metal, it went from 0.8 to 1.9 N/m with the mesh and the thickness.", "The cut breaks 15.9 Ba–Sr (4.38 to 4.93 Å) and 5.3 Ba–Ba (4.30 Å) bonds per nm², for the two new faces together.", "The slab is bare and stoichiometric. A learned potential (PET-OMat) chose its cut and starting positions, from which r²SCAN relaxed it. A reconstruction may have been missed, and no other thickness was tried."], "caution": "Some of these results are doubtful; see the notes after them.", "values": {"surface_energy_J_per_m2": 0.33, "work_function_eV": 2.37, "tensile_surface_stress_averaged_over_directions_N_per_m": 0.5, "outer_atoms_move_out_from_slab_middle_A": {"Ba": 0.09}}, "structure": {"cell": {"a": 14.831, "c": 5.094}, "sites": [["Ba", "2a", 0, 0, 0], ["Ba", "8h", 0.3325, 0.3325, 0], ["Sr", "8i", 0.3397, 0, 0]], "relaxed_in": "r²SCAN", "starting_structure": "a calculated one from the Alexandria database", "slab": {"atoms": 18, "thickness_A": 14.8, "surface_cell": {"a": 5.09, "b": 14.83, "gamma": 90.0}}}, "ground_state": {"method": "r²SCAN", "program": "dft", "energy_above_hull_meV_per_atom": 2, "magnetic_order": "ferromagnetic", "kind_of_order_is_decided_in_this_method": false}, "notes_on_the_results": {"notes": ["The atoms of so soft a crystal can stay where the learned potential left them, with forces under the limit, so the outer atoms' moves are unsure.", "The final run, on a finer mesh than the relaxation's, leaves forces of up to 0.09 eV/Å, so the moves are rough.", "Another cut of this face gives 0.44 J/m².", "The remaining notes are on the crystal's structure and ground state.", "The magnetic order is undecided, since the runs disagree on how the lowest states rank. DFT often gives a metal weak moments that the real one lacks, so this one's may not be real."]}, "run_times": {"this_property": ["The learned potential PET-OMat, first guess at the structure, which DFT may not use (9 atoms): 25 s on 4 vCPUs (AMD EPYC).", "The learned potential PET-OMat, screening and relaxations of candidate slabs, 4 runs (at most 96 atoms): from 37 s (1 face) to 2.2 min (12 faces) on 16 vCPUs (AMD EPYC), summing to 4.2 min.", "r²SCAN relaxation in a fixed cell, 5 runs (spin-polarised, cell with vacuum): from 4.0 min (18 atoms, 24 k-points, 5 steps) to 39 min (54 atoms, 9 k-points, 9 steps) on 16 vCPUs (Intel Xeon), summing to 76 min.", "r²SCAN single point, 9 runs (spin-polarised): from 3.6 min (18 atoms, 224 k-points) to 18 min (54 atoms, 16 k-points, cell with vacuum) on 16 vCPUs (Intel Xeon), summing to 88 min.", "Together these used 45 vCPU-hours.", "These runs were for 5 cuts of its faces together."]}}